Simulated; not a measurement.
{"formula": "Ta4Co2N", "space_group": "Fd-3m", "property": "magnetocrystalline anisotropy and orbital moments", "method": {"name": "r²SCAN with spin–orbit coupling, by second variation with a local stand-in for r²SCAN's exchange–correlation kernel in the spins' response", "program": "dft", "known_error": "We haven't tested its orbital moments against measurements."}, "notes": ["Orbital moments are means over a site's atoms, within atomic spheres, in second variation, and positive where parallel to the atom's spin.", "The finest k-mesh has 125 points, with 209 empty bands and a smearing of 0.1 eV.", "An element's sites are numbered as they come in the structure.", "The remaining notes are on the crystal's structure and ground state.", "r²SCAN can give a metal moments that are too large, or that the real one lacks, and can choose the wrong order."], "structure": {"origin_choice": 2, "cell": {"a": 11.552}, "sites": [["Ta", "16c", 0, 0, 0], ["Ta", "48f", 0.4376, 0.125, 0.125], ["Co", "32e", 0.208, 0.208, 0.208], ["N", "16d", 0.5, 0.5, 0.5]], "relaxed_in": "r²SCAN", "starting_structure": "a calculated one from the Materials Project"}, "values": {"anisotropy_constant_MJ_per_m3": null, "spin_magnetisation_T": 0.36, "orbital_moments_μB": {"spins along a": {"Ta2": -0.015, "Co": 0.122}}}, "ground_state": {"method": "r²SCAN", "program": "dft", "energy_above_hull_meV_per_atom": 0, "magnetic_order": "ferromagnetic"}, "notes_on_the_results": {"notes": ["Spin–orbit coupling is added to the collinear state by second variation. In r²SCAN the spin moments within atomic spheres are Ta1 −0.06, Ta2 0.09, Co 1.34 μB.", "The crystal and its order are cubic, so to second order in the coupling no direction is favoured. The fourth-order constant that is left isn't calculated. In a metal it is usually some hundredths of a MJ/m³, but can be much more where an atom has a large orbital moment."]}, "run_times": {"this_property": ["r²SCAN single point with force-theorem magnetic anisotropy (28 atoms, 5×5×5 k-mesh, spin-polarised): 66 s on 16 vCPUs (AMD EPYC)."]}}